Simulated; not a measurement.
{"formula": "TlCd(NO2)3", "space_group": "R3", "property": "point defect", "of": {"defect": "interstitial H"}, "method": {"name": "HSE06 supercell at one k-point, with the atoms held where r²SCAN left them after a search in PBEsol, and corrected for its size", "program": "VASP 6.6.1, with our DFT code for the band gap and the permittivities, and pydefect 0.10.1 for the correction", "known_error": "Hydrogen's levels were 0.09 eV from measured ones on average in eight semiconductors, though in wide gaps it came out deep where a shallow state is also seen."}, "notes": ["Charges from +1 to −1 were calculated, in a supercell of 88 atoms whose images lie 10.7 Å apart. There, at one mean-value k-point, away from Γ, VASP relaxed 13 defect structures with PBEsol, and then, with r²SCAN, the best at each charge that the defect held. A relaxation stops, often at its first step in the second functional, once it is predicted to gain under 4 meV more in the first or 8 meV in the second, and that gain is counted. One that runs out of steps may have up to 50 meV left. The size correction (after Kumagai and Oba) uses a static permittivity of 10.5 to 10.8 by axis.", "Only its likeliest places were calculated, so a lower one may have been missed. Only the nearest neighbours are listed, so longer bonds may be left out.", "In such a compound of Tl, HSE06's gap may be too wide as well as too narrow, and the levels' depths err with it.", "The remaining notes are on the crystal's structure and ground state.", "The gap of an oxide of Zn, Cd, In or tetravalent Sn in r²SCAN is often half the real one.", "With spin–orbit coupling a gap in r²SCAN is usually too narrow, so it needn't be nearer the real one than the gap without."], "caution": "The crystal's structure or ground state is in some doubt; see the notes after the results.", "values": {"host_band_gap_eV": 3.85, "stable_charges": [1, 0, -1], "transition_levels": [{"charges": "+1/0", "above_valence_band_eV": 2.04, "below_conduction_band_eV": 1.82}, {"charges": "0/-1", "above_valence_band_eV": 2.53, "below_conduction_band_eV": 1.32}]}, "structure": {"cell": {"a": 7.615, "c": 9.151}, "sites": [["Tl", "3a", 0, 0, 0], ["Cd", "3a", 0, 0, 0.4758], ["N", "9b", 0.1699, 0.7814, 0.32], ["O", "9b", 0.0013, 0.7671, 0.2945], ["O", "9b", 0.1119, 0.3764, 0.4265]], "relaxed_in": "r²SCAN", "starting_structure": "a calculated one from the Materials Project"}, "ground_state": {"method": "r²SCAN", "program": "our DFT code", "energy_above_hull_meV_per_atom": 106, "magnetic_order": "none"}, "notes_on_the_results": {"notes": ["VASP then ran HSE06 on three of the defect's structures and on the perfect cell, with the atoms held. Those are the states that were stable in r²SCAN or might become so, and the hybrid hasn't tested any other charge. The valence-band top is the perfect cell's highest level, moved by r²SCAN's step from its k-point to the true top, and the gap of 3.9 eV is HSE06's by our DFT code. These values leave out spin–orbit coupling, which narrows the ground state's gap by 0.14 eV.", "As the Fermi level rises through the gap, the defect's charge goes from +1 to 0, then −1. (+1/0) lies 2.04 eV above the valence-band top and 1.82 eV below the conduction-band bottom. (0/−1) lies 2.53 eV above the valence-band top and 1.32 eV below the conduction-band bottom.", "Counting from the valence-band top, the study from r²SCAN's energies, in the same gap, has (+1/0) at 1.96 eV; (0/−1) at 2.41 eV.", "At a charge of +1, it has 1 N at 1.15 Å and 1 O at 1.40 Å, and one N atom has moved 0.7 Å towards it. At a charge of 0, with one unpaired electron and 90% of the atoms' spin on one N and two O, it has 1 N at 1.06 Å. At a charge of −1, it has 1 N at 1.03 Å.", "The remaining notes are on the crystal's structure and ground state.", "Learned potentials relaxed some other structures of this formula and put them higher, and DFT didn't calculate them, so one may still be lower."]}, "run_times": {"this_property": ["Our DFT code, r²SCAN single point (11 atoms, 250 k-points): 20 s on 4 vCPUs (Intel Xeon).", "Our DFT code, HSE06 single point with band energies (11 atoms, 54 k-points, bands at 2 k-points): 25 s on 16 vCPUs (AMD EPYC).", "Our DFT code, r²SCAN single point with band energies (11 atoms, 128 k-points, bands at 4 k-points): 13 s on 4 vCPUs (Intel Xeon).", "Our DFT code, r²SCAN DFPT Γ-point phonons, permittivity and Born charges with their ground state (11 atoms, 108 k-points, further k-points of its own for the field's response): 20 s on 16 vCPUs (AMD EPYC).", "pydefect, finite-size charge corrections, 15 runs: 2 to 3 s each on 4 vCPUs (AMD EPYC), summing to 39 s.", "Its runs, timed or not, include those on the perfect crystal, and the semilocal search for the defect's structures."]}}